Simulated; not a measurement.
{"formula": "Cs2ReBr5F", "space_group": "I4mm", "property": "electric field gradients and quadrupole couplings", "method": {"name": "r²SCAN+rVV10", "program": "dft", "known_error": "In our tests on 74 crystals, none a known magnet or with a U, 83 quadrupole couplings lay typically 10% from the measured ones, but small ones can be far off, and in four salts with nearly degenerate d orbitals Fe's Mössbauer splittings were mostly 1.6 to 3 times too large."}, "notes": ["The gradients are for atoms at rest. Vzz is the tensor's principal value of largest size. A coupling is the size of eQVzz/h, for the isotope's tabulated quadrupole moment Q (Stone, IAEA, INDC(NDS)-0833, 2021). A site's number counts its element's sites in the structure's order. The gradients are calculated with harder PAW data than usual, which can change the gradients at elements other than Re by about a tenth.", "Spin–orbit coupling is left out, which can move the gradients at and beside Re. In our tests it moved some heavy elements' by next to nothing, and Bi's in Bi₂Se₃ by over half.", "The gradients are those of the magnetic state, whose order, uneven filling of the orbitals or slight distortion can give a site a gradient or an asymmetry that the structure's symmetry forbids. Where it makes a site's atoms differ, the largest is given. An NQR line leaves out the hyperfine field of that order, which would split it.", "The remaining notes are on the crystal's structure and ground state.", "Without a U, the gap in r²SCAN+rVV10 of a compound with moments on an open d shell can be several times too narrow.", "The magnetic orders were compared without spin–orbit coupling, which is strong on Re, and can change which is lowest.", "r²SCAN+rVV10 can choose the wrong magnetic order, or give one to a crystal that really has none."], "values": {"sites": {"Cs": {"Vzz_1e21_V_per_m2": 3.25, "asymmetry": 0.0, "isotope": "133Cs", "quadrupole_coupling_size_MHz": 0.269, "highest_NQR_line_MHz": 0.058}, "Re": {"Vzz_1e21_V_per_m2": -13.7, "asymmetry": 0.0, "Vzz_axis": "along c (towards a neighbouring F)", "isotope": "187Re", "quadrupole_coupling_size_MHz": 640, "highest_NQR_line_MHz": 192}, "Br1": {"Vzz_1e21_V_per_m2": 28.1, "asymmetry": 0.0, "isotope": "79Br", "quadrupole_coupling_size_MHz": 210, "highest_NQR_line_MHz": 105}, "Br2": {"Vzz_1e21_V_per_m2": 31.4, "asymmetry": 0.02, "isotope": "79Br", "quadrupole_coupling_size_MHz": 234, "highest_NQR_line_MHz": 117}, "F": {"Vzz_1e21_V_per_m2": 11.5, "asymmetry": 0.0}}}, "structure": {"cell": {"a": 7.436, "c": 10.583}, "sites": [["Cs", "4b", 0, 0.5, 0], ["Re", "2a", 0, 0, 0.2474], ["Br", "2a", 0, 0, 0.0095], ["Br", "8c", 0.2399, 0.2399, 0.2512], ["F", "2a", 0, 0, 0.4314]], "relaxed_in": "r²SCAN+rVV10", "starting_structure": "a calculated one from the Alexandria database"}, "ground_state": {"method": "r²SCAN+rVV10", "program": "dft", "energy_above_hull_meV_per_atom": 32, "magnetic_order": "antiferromagnetic"}, "notes_on_the_results": {"notes": ["By Löwdin's projections, Re's d orbitals hold 5.26 electrons, and dxy + dx²−y² − (dxz + dyz)/2 − dz² is +0.13, with z along the axis of Vzz. These counts move charge from anions to cations, so they compare only between sites with like neighbours, and to about 0.03 electron. A positive imbalance makes Vzz more positive, but uneven p orbitals, which aren't counted, often outweigh it."]}, "run_times": {"this_property": ["r²SCAN+rVV10 single point with electric field gradients (18 atoms, 64 k-points, spin-polarised, 800 eV cutoff): 3.1 min on 16 vCPUs (Intel Xeon).", "r²SCAN+rVV10 single point (18 atoms, 64 k-points, spin-polarised): 43 s on 16 vCPUs (Intel Xeon).", "Together these used 61 vCPU-minutes."]}}